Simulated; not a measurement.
{"material": "amorphous Ga₂Si₂O₇ on InGaAs₂", "family": "amorphous insulators on silicon, germanium and other cubic channels", "design": {"channel": "InGaAs2", "host": "Si", "guest": "Ga", "share": 0.5, "nitrogen": 0}, "what": "one periodic stack of amorphous Ga₂Si₂O₇ and InGaAs₂(001), with two interfaces", "formula": "Ga54In24As40O117Si30", "method": "A stack is periodic, with two abrupt interfaces on InGaAs₂(001), and has no native oxide, interlayer, hydrogen or fixed charge. Both of the channel's faces end in Ga and In. The insulator has just enough extra anions to take the electrons of the faces' cut bonds. The channel is an unstrained, ordered cell of eight atoms, and not a random alloy. The insulator was melted and quenched between the faces by the learned potential PET-MAD, with every mass set to 25 u, under restraints that keep the channel whole, its back bonds free of anions, the anions apart and the film unpolarised. Then r²SCAN relaxed it for up to about eight steps at one k-point, with the channel's inner planes held, and lined up the two sides by the potentials at their atoms. The insulator's edges are medians over 6 cells of the glass alone, which PET-MAD quenched and r²SCAN relaxed. They are from PBE0 with 1/ε∞ of exact exchange, in one snapshot of PET-MAD's zero-point and 300 K vibrations. The channel's edges are HSE06's at r²SCAN's lattice, with the valence edge raised as spin–orbit coupling raises r²SCAN's. The code is our DFT code, but for the channel's lattice and spin–orbit shift and the glass's ε∞, which are VASP's.", "check_against_measurements": {"summary": "This method failed its check, against internal photoemission from one group on 12 channels and photoemission from seven groups on silicon. Between channels, a change in the insulator's conduction edge over the channel's valence edge was 0.68 eV off (root mean square), where 0.5 was allowed and predicting no change gives 0.70. A change of insulator was 0.69 eV off for electrons, against 0.64, and 0.87 for holes, against 0.92. Without silica, both were about twice as far off as predicting no change. Against internal photoemission, the conduction edges of insulators other than silica lay 0.5 eV too low on silicon, on average, and 0.5 eV too high on germanium. Barriers for holes were 0.7 eV too high on average, and Al₂O₃'s and HfO₂'s on silicon 0.9 to 2.3 eV too high. Nine of the alloy channels weren't compared, SiGe among them. The channel's gap, which the barrier for electrons subtracts, is unchecked, as are the density, the permittivity and the bonds.", "properties": {}}, "caveats": ["The potential feels no long-range field, and it sets where the ions near the interface end up, and so the interface's dipole. Melting eight pairs again in r²SCAN moved their mean barriers by up to 0.7 eV, and the standard errors leave that out.", "A stack has a gap if r²SCAN gives it over 0.3 eV at its one k-point. The others are averaged in, and the mean is unsound if they are the majority.", "By our own rule, a cell is partly crystallised if its cations' strongest Bragg peak is over half a perfect crystal's. Glassy ones have 0.15 to 0.4 of it, and some lie between.", "The hybrid's gaps of these glasses can miss those of real films by about 2 eV either way. Silica's is 9.9 eV against a measured 8.9 (Afanas'ev and Stesmans, 2000)."], "this_stack": {"electron_barrier_ev": 2.674, "hole_barrier_ev": 3.643, "r2scan_gap_at_one_k_point_ev": 1.482}, "mean_of_all_stacks": {"electron_barrier_ev": 2.518, "hole_barrier_ev": 3.799, "percent_with_a_gap": 100.0}, "partly_crystallised": false, "strongest_bragg_peak_of_the_cations": 0.197, "mean_atom_of_the_channel_faces": {"bonds_to_insulator_anions": 2.125, "bonds_to_insulator_cations": 0.312, "bonds_along_the_face": 0.0, "share_with_under_four_bonds": 0.062}, "largest_force_left_ev_angstrom": 0.098, "quench_ps": 14.7, "structure_from_learned_potential": {"lattice_angstrom": [[11.782, 0.0, 0.0], [0.0, 11.782, 0.0], [0.0, 0.0, 34.096]], "sites_fractional": [["Ga", 0.0426, 0.0303, 0.4197], ["In", 0.2551, 0.2721, 0.4308], ["Ga", 0.9797, 0.485, 0.439], ["In", 0.2931, 0.774, 0.429], ["Ga", 0.5023, 0.9878, 0.4256], ["In", 0.7579, 0.2794, 0.4278], ["Ga", 0.4863, 0.4582, 0.4371], ["In", 0.7921, 0.7701, 0.4304], ["As", 0.1079, 0.3832, 0.3895], ["As", 0.3975, 0.1363, 0.3898], ["As", 0.1312, 0.8734, 0.3847], ["As", 0.3984, 0.6168, 0.3923], ["As", 0.6082, 0.3766, 0.3843], ["As", 0.8899, 0.1387, 0.3883], ["As", 0.6308, 0.8689, 0.3879], ["As", 0.9075, 0.6306, 0.3894], ["Ga", 0.0059, 0.2566, 0.344], ["In", 0.2605, 0.0122, 0.3458], ["Ga", 0.0106, 0.7556, 0.3438], ["In", 0.2514, 0.5063, 0.3473], ["Ga", 0.5043, 0.2494, 0.343], ["In", 0.7559, 0.0067, 0.3454], ["Ga", 0.5041, 0.7462, 0.3458], ["In", 0.7555, 0.5091, 0.3471], ["As", 0.1151, 0.125, 0.3023], ["As", 0.385, 0.375, 0.3023], ["As", 0.1151, 0.625, 0.3023], ["As", 0.385, 0.875, 0.3023], ["As", 0.6151, 0.125, 0.3023], ["As", 0.885, 0.375, 0.3023], ["As", 0.6151, 0.625, 0.3023], ["As", 0.885, 0.875, 0.3023], ["Ga", 0.0, 0.0, 0.2592], ["In", 0.25, 0.25, 0.2592], ["Ga", 0.0, 0.5, 0.2592], ["In", 0.25, 0.75, 0.2592], ["Ga", 0.5, 0.0, 0.2592], ["In", 0.75, 0.25, 0.2592], ["Ga", 0.5, 0.5, 0.2592], ["In", 0.75, 0.75, 0.2592], ["As", 0.1151, 0.375, 0.216], ["As", 0.385, 0.125, 0.216], ["As", 0.1151, 0.875, 0.216], ["As", 0.385, 0.625, 0.216], ["As", 0.6151, 0.375, 0.216], ["As", 0.885, 0.125, 0.216], ["As", 0.6151, 0.875, 0.216], ["As", 0.885, 0.625, 0.216], ["Ga", 0.0, 0.25, 0.1728], ["In", 0.25, 0.0, 0.1728], ["Ga", 0.0, 0.75, 0.1728], ["In", 0.25, 0.5, 0.1728], ["Ga", 0.5, 0.25, 0.1728], ["In", 0.75, 0.0, 0.1728], ["Ga", 0.5, 0.75, 0.1728], ["In", 0.75, 0.5, 0.1728], ["As", 0.1151, 0.125, 0.1296], ["As", 0.385, 0.375, 0.1296], ["As", 0.1151, 0.625, 0.1296], ["As", 0.385, 0.875, 0.1296], ["As", 0.6151, 0.125, 0.1296], ["As", 0.885, 0.375, 0.1296], ["As", 0.6151, 0.625, 0.1296], ["As", 0.885, 0.875, 0.1296], ["Ga", 0.9935, 0.0045, 0.0863], ["In", 0.2353, 0.2645, 0.089], ["Ga", 0.0062, 0.5001, 0.0855], ["In", 0.2561, 0.7414, 0.0851], ["Ga", 0.5016, 0.9968, 0.0876], ["In", 0.7586, 0.2436, 0.0878], ["Ga", 0.4996, 0.5047, 0.0845], ["In", 0.744, 0.7549, 0.0855], ["As", 0.1097, 0.3731, 0.0391], ["As", 0.3682, 0.1219, 0.055], ["As", 0.112, 0.8708, 0.0474], ["As", 0.3908, 0.6309, 0.0349], ["As", 0.6193, 0.3651, 0.0452], ["As", 0.8939, 0.1381, 0.0411], ["As", 0.6147, 0.8849, 0.0396], ["As", 0.8875, 0.6297, 0.0444], ["Ga", 0.0259, 0.2344, 0.9824], ["In", 0.2235, 0.0198, 0.0078], ["Ga", 0.9794, 0.7753, 0.002], ["In", 0.286, 0.4537, 0.0014], ["Ga", 0.4923, 0.2241, 0.0124], ["In", 0.7593, 0.0122, 0.9984], ["Ga", 0.4783, 0.7999, 0.9913], ["In", 0.7408, 0.5103, 0.0067], ["O", 0.5721, 0.0249, 0.4733], ["Si", 0.5898, 0.2832, 0.7846], ["Si", 0.6913, 0.0615, 0.9023], ["Ga", 0.1161, 0.1407, 0.8381], ["O", 0.2373, 0.3717, 0.6378], ["O", 0.1648, 0.5954, 0.9341], ["O", 0.6524, 0.7564, 0.7031], ["Si", 0.1178, 0.7096, 0.6397], ["O", 0.3381, 0.0665, 0.7389], ["O", 0.4703, 0.1813, 0.6869], ["Si", 0.8984, 0.3388, 0.5906], ["Si", 0.1986, 0.3496, 0.6821], ["O", 0.9501, 0.8871, 0.7218], ["Ga", 0.1712, 0.0907, 0.4856], ["O", 0.8559, 0.0878, 0.7471], ["O", 0.0463, 0.7661, 0.6042], ["O", 0.026, 0.6733, 0.6753], ["O", 0.9966, 0.7219, 0.9529], ["O", 0.7896, 0.4232, 0.5932], ["O", 0.5977, 0.5121, 0.4681], ["Ga", 0.9254, 0.6154, 0.7719], ["Ga", 0.1838, 0.7373, 0.7868], ["O", 0.2066, 0.6202, 0.8207], ["O", 0.9029, 0.2701, 0.634], ["O", 0.5853, 0.1082, 0.5506], ["O", 0.8167, 0.4547, 0.4466], ["O", 0.0159, 0.6587, 0.8768], ["O", 0.2932, 0.0497, 0.6632], ["Ga", 0.4729, 0.4875, 0.8777], ["O", 0.8696, 0.7796, 0.5573], ["Si", 0.8165, 0.2194, 0.7494], ["O", 0.8681, 0.2358, 0.5607], ["Si", 0.5087, 0.5914, 0.5909], ["Ga", 0.0859, 0.5476, 0.8399], ["O", 0.7068, 0.6219, 0.9658], ["Ga", 0.3733, 0.1267, 0.7902], ["O", 0.9479, 0.1185, 0.955], ["Ga", 0.8016, 0.1281, 0.644], ["Si", 0.2001, 0.8741, 0.8681], ["Ga", 0.2601, 0.4822, 0.6022], ["O", 0.6743, 0.1956, 0.6575], ["Ga", 0.3085, 0.8988, 0.6585], ["O", 0.6358, 0.5311, 0.7023], ["O", 0.3371, 0.5551, 0.8869], ["Ga", 0.7704, 0.7756, 0.518], ["O", 0.8208, 0.6202, 0.7298], ["Si", 0.5214, 0.2289, 0.566], ["O", 0.616, 0.5507, 0.5646], ["O", 0.0314, 0.6221, 0.543], ["O", 0.4932, 0.2084, 0.6114], ["O", 0.8545, 0.8566, 0.4796], ["Si", 0.7296, 0.5179, 0.4787], ["O", 0.8941, 0.4668, 0.6679], ["O", 0.459, 0.2461, 0.7769], ["O", 0.4146, 0.2563, 0.5393], ["O", 0.3666, 0.3907, 0.4639], ["O", 0.6078, 0.6375, 0.7679], ["O", 0.4399, 0.329, 0.885], ["Ga", 0.1822, 0.0251, 0.7521], ["O", 0.4836, 0.5706, 0.8282], ["Si", 0.3439, 0.1341, 0.6951], ["O", 0.0841, 0.2739, 0.8108], ["Si", 0.6249, 0.6538, 0.9296], ["O", 0.0541, 0.6929, 0.7573], ["O", 0.1348, 0.4471, 0.8783], ["O", 0.333, 0.8405, 0.8582], ["O", 0.265, 0.6631, 0.726], ["O", 0.6263, 0.2553, 0.8288], ["O", 0.197, 0.6113, 0.6234], ["O", 0.0521, 0.4512, 0.4827], ["O", 0.8969, 0.0466, 0.6719], ["Si", 0.1962, 0.8389, 0.5119], ["Ga", 0.0706, 0.4761, 0.535], ["O", 0.0681, 0.0773, 0.7237], ["Si", 0.9019, 0.0067, 0.8669], ["O", 0.915, 0.9122, 0.9829], ["O", 0.318, 0.8508, 0.6094], ["O", 0.2366, 0.9697, 0.5078], ["O", 0.7035, 0.7205, 0.8978], ["O", 0.8441, 0.8844, 0.8499], ["Si", 0.5387, 0.5099, 0.6698], ["Ga", 0.8792, 0.6159, 0.6731], ["Si", 0.8553, 0.0999, 0.5583], ["O", 0.0634, 0.328, 0.6858], ["O", 0.179, 0.1032, 0.43], ["Ga", 0.4129, 0.7195, 0.8315], ["O", 0.7564, 0.6569, 0.4811], ["O", 0.3478, 0.1316, 0.933], ["O", 0.5196, 0.7316, 0.9463], ["O", 0.6797, 0.2281, 0.754], ["O", 0.2628, 0.4017, 0.9391], ["Ga", 0.4731, 0.9419, 0.8629], ["Ga", 0.3754, 0.2898, 0.9336], ["O", 0.5792, 0.5353, 0.9102], ["O", 0.6474, 0.8646, 0.5299], ["O", 0.9875, 0.0545, 0.8352], ["O", 0.1708, 0.8131, 0.6677], ["O", 0.9651, 0.9497, 0.9049], ["Si", 0.9425, 0.023, 0.716], ["O", 0.1983, 0.0086, 0.877], ["O", 0.4731, 0.7139, 0.5747], ["Si", 0.3259, 0.5423, 0.7207], ["Ga", 0.1853, 0.1, 0.9243], ["Ga", 0.0261, 0.3285, 0.899], ["Si", 0.0014, 0.7417, 0.5607], ["O", 0.6136, 0.8852, 0.622], ["O", 0.8545, 0.2777, 0.7083], ["O", 0.1813, 0.7668, 0.4727], ["O", 0.4543, 0.924, 0.5528], ["O", 0.8097, 0.0986, 0.8805], ["O", 0.5465, 0.3796, 0.6566], ["O", 0.7722, 0.0583, 0.5946], ["Ga", 0.6899, 0.8272, 0.8619], ["O", 0.6175, 0.3254, 0.5598], ["O", 0.0232, 0.0349, 0.4743], ["O", 0.5971, 0.4213, 0.7816], ["O", 0.9274, 0.3506, 0.8592], ["Si", 0.9319, 0.3412, 0.6765], ["O", 0.2895, 0.7755, 0.5389], ["Ga", 0.9487, 0.9485, 0.5102], ["Si", 0.2299, 0.5012, 0.9083], ["O", 0.4194, 0.3332, 0.9826], ["O", 0.6402, 0.9747, 0.8682], ["O", 0.3488, 0.7715, 0.7863], ["Si", 0.5242, 0.5348, 0.7826], ["Si", 0.9848, 0.9881, 0.9502], ["O", 0.408, 0.5199, 0.7586], ["O", 0.1236, 0.9756, 0.955], ["O", 0.1113, 0.8354, 0.8312], ["Ga", 0.0694, 0.793, 0.7136], ["O", 0.3795, 0.9352, 0.9809], ["O", 0.5641, 0.6064, 0.6354], ["Ga", 0.5254, 0.2048, 0.863], ["Si", 0.4405, 0.0331, 0.9518], ["O", 0.4154, 0.8523, 0.6931], ["O", 0.6692, 0.2555, 0.4766], ["O", 0.9719, 0.0308, 0.5554], ["O", 0.1912, 0.8663, 0.7466], ["O", 0.2606, 0.2403, 0.7007], ["O", 0.9905, 0.483, 0.8012], ["Ga", 0.3451, 0.7964, 0.7334], ["O", 0.7629, 0.4609, 0.5199], ["O", 0.7183, 0.9946, 0.9417], ["O", 0.4126, 0.5418, 0.6838], ["Ga", 0.6713, 0.7711, 0.6501], ["O", 0.1272, 0.2074, 0.8895], ["O", 0.8711, 0.2956, 0.7843], ["O", 0.7961, 0.063, 0.5168], ["Ga", 0.6612, 0.1253, 0.5014], ["O", 0.0114, 0.3999, 0.5775], ["O", 0.7977, 0.6947, 0.6393], ["O", 0.4417, 0.0836, 0.8384], ["O", 0.2225, 0.0868, 0.8007], ["O", 0.9972, 0.3531, 0.9496], ["Ga", 0.9593, 0.7756, 0.8416], ["O", 0.4725, 0.9582, 0.9154], ["O", 0.1737, 0.1765, 0.9765], ["O", 0.2249, 0.4429, 0.5475], ["Ga", 0.6258, 0.9615, 0.5771], ["Si", 0.967, 0.3421, 0.8139], ["O", 0.0652, 0.8384, 0.5309], ["O", 0.5281, 0.1075, 0.9781], ["Si", 0.5482, 0.2413, 0.6539], ["Si", 0.6932, 0.4385, 0.5602], ["O", 0.6017, 0.1637, 0.9063], ["O", 0.429, 0.8721, 0.4568], ["O", 0.1634, 0.7993, 0.9055], ["Ga", 0.509, 0.9075, 0.503], ["O", 0.2165, 0.2378, 0.4914], ["Si", 0.679, 0.6425, 0.7266], ["O", 0.4108, 0.4997, 0.5918], ["O", 0.228, 0.4511, 0.7131], ["Si", 0.0821, 0.6965, 0.9186], ["Ga", 0.3108, 0.3451, 0.516], ["O", 0.5408, 0.8098, 0.84], ["Si", 0.3822, 0.8164, 0.5714], ["O", 0.8675, 0.6904, 0.8124]]}, "structure_after_r2scan": {"lattice_angstrom": [[11.782, 0.0, 0.0], [0.0, 11.782, 0.0], [0.0, 0.0, 34.096]], "sites_fractional": [["Ga", 0.0372, 0.0281, 0.4205], ["In", 0.2469, 0.2666, 0.4326], ["Ga", 0.9724, 0.4824, 0.4389], ["In", 0.2823, 0.7695, 0.4294], ["Ga", 0.493, 0.9842, 0.4257], ["In", 0.7527, 0.2759, 0.4287], ["Ga", 0.4773, 0.4518, 0.438], ["In", 0.7836, 0.7652, 0.4306], ["As", 0.1027, 0.3792, 0.3902], ["As", 0.3916, 0.1351, 0.3902], ["As", 0.1258, 0.8716, 0.3851], ["As", 0.3934, 0.6136, 0.3932], ["As", 0.6032, 0.3733, 0.3848], ["As", 0.8861, 0.1373, 0.3889], ["As", 0.6241, 0.8657, 0.3883], ["As", 0.9033, 0.629, 0.3894], ["Ga", 0.003, 0.2536, 0.3441], ["In", 0.257, 0.0089, 0.346], ["Ga", 0.0073, 0.7536, 0.3436], ["In", 0.2478, 0.5022, 0.3479], ["Ga", 0.5007, 0.2462, 0.3431], ["In", 0.7524, 0.0033, 0.346], ["Ga", 0.4995, 0.7424, 0.346], ["In", 0.7516, 0.5059, 0.3476], ["As", 0.1151, 0.125, 0.3023], ["As", 0.385, 0.375, 0.3023], ["As", 0.1151, 0.625, 0.3023], ["As", 0.385, 0.875, 0.3023], ["As", 0.6151, 0.125, 0.3023], ["As", 0.885, 0.375, 0.3023], ["As", 0.6151, 0.625, 0.3023], ["As", 0.885, 0.875, 0.3023], ["Ga", 0.0, 0.0, 0.2592], ["In", 0.25, 0.25, 0.2592], ["Ga", 0.0, 0.5, 0.2592], ["In", 0.25, 0.75, 0.2592], ["Ga", 0.5, 0.0, 0.2592], ["In", 0.75, 0.25, 0.2592], ["Ga", 0.5, 0.5, 0.2592], ["In", 0.75, 0.75, 0.2592], ["As", 0.1151, 0.375, 0.216], ["As", 0.385, 0.125, 0.216], ["As", 0.1151, 0.875, 0.216], ["As", 0.385, 0.625, 0.216], ["As", 0.6151, 0.375, 0.216], ["As", 0.885, 0.125, 0.216], ["As", 0.6151, 0.875, 0.216], ["As", 0.885, 0.625, 0.216], ["Ga", 0.0, 0.25, 0.1728], ["In", 0.25, 0.0, 0.1728], ["Ga", 0.0, 0.75, 0.1728], ["In", 0.25, 0.5, 0.1728], ["Ga", 0.5, 0.25, 0.1728], ["In", 0.75, 0.0, 0.1728], ["Ga", 0.5, 0.75, 0.1728], ["In", 0.75, 0.5, 0.1728], ["As", 0.1151, 0.125, 0.1296], ["As", 0.385, 0.375, 0.1296], ["As", 0.1151, 0.625, 0.1296], ["As", 0.385, 0.875, 0.1296], ["As", 0.6151, 0.125, 0.1296], ["As", 0.885, 0.375, 0.1296], ["As", 0.6151, 0.625, 0.1296], ["As", 0.885, 0.875, 0.1296], ["Ga", 0.9947, 0.0034, 0.0868], ["In", 0.2353, 0.2646, 0.0885], ["Ga", 0.0061, 0.499, 0.0857], ["In", 0.2577, 0.7394, 0.0851], ["Ga", 0.5012, 0.9972, 0.0874], ["In", 0.7562, 0.2463, 0.0875], ["Ga", 0.4989, 0.5043, 0.0842], ["In", 0.743, 0.7545, 0.0849], ["As", 0.1044, 0.3707, 0.0387], ["As", 0.3666, 0.1205, 0.0543], ["As", 0.1107, 0.8687, 0.0482], ["As", 0.3896, 0.6277, 0.0341], ["As", 0.6172, 0.3648, 0.0438], ["As", 0.8929, 0.1359, 0.0419], ["As", 0.6125, 0.8847, 0.0391], ["As", 0.8855, 0.6253, 0.0442], ["Ga", 0.0159, 0.2241, 0.9828], ["In", 0.221, 0.017, 0.0078], ["Ga", 0.9783, 0.7708, 0.0037], ["In", 0.2807, 0.4499, 0.0006], ["Ga", 0.4895, 0.2246, 0.0119], ["In", 0.7601, 0.0099, 0.998], ["Ga", 0.4737, 0.799, 0.9917], ["In", 0.7408, 0.5072, 0.0042], ["O", 0.5589, 0.0198, 0.474], ["Si", 0.5817, 0.2823, 0.7843], ["Si", 0.6917, 0.0609, 0.9025], ["Ga", 0.1064, 0.1391, 0.8375], ["O", 0.2264, 0.3679, 0.6391], ["O", 0.1586, 0.5825, 0.9354], ["O", 0.6407, 0.7516, 0.7029], ["Si", 0.1064, 0.7069, 0.6406], ["O", 0.3311, 0.064, 0.7402], ["O", 0.4619, 0.1785, 0.6881], ["Si", 0.8847, 0.3305, 0.59], ["Si", 0.188, 0.344, 0.6832], ["O", 0.94, 0.8864, 0.7227], ["Ga", 0.1603, 0.0861, 0.4875], ["O", 0.8433, 0.0875, 0.7463], ["O", 0.0347, 0.7623, 0.605], ["O", 0.0142, 0.6727, 0.6762], ["O", 0.0007, 0.7197, 0.9546], ["O", 0.7756, 0.4143, 0.5934], ["O", 0.5894, 0.5051, 0.4687], ["Ga", 0.9165, 0.6124, 0.7724], ["Ga", 0.1747, 0.7303, 0.7881], ["O", 0.1905, 0.6085, 0.8198], ["O", 0.8922, 0.2652, 0.6339], ["O", 0.5731, 0.1002, 0.5511], ["O", 0.8098, 0.45, 0.4473], ["O", 0.0114, 0.654, 0.879], ["O", 0.2851, 0.045, 0.6646], ["Ga", 0.4645, 0.4862, 0.8778], ["O", 0.8562, 0.7692, 0.5582], ["Si", 0.8038, 0.2189, 0.7483], ["O", 0.8515, 0.2262, 0.5612], ["Si", 0.4962, 0.5838, 0.5915], ["Ga", 0.0713, 0.5395, 0.8406], ["O", 0.6978, 0.625, 0.9663], ["Ga", 0.3667, 0.1259, 0.7913], ["O", 0.9398, 0.106, 0.9555], ["Ga", 0.7942, 0.1203, 0.6439], ["Si", 0.201, 0.8668, 0.8695], ["Ga", 0.2474, 0.478, 0.6032], ["O", 0.6669, 0.1844, 0.6596], ["Ga", 0.2988, 0.8944, 0.6587], ["O", 0.6278, 0.5261, 0.7027], ["O", 0.3242, 0.5411, 0.8863], ["Ga", 0.7597, 0.7688, 0.5181], ["O", 0.8109, 0.6176, 0.7305], ["Si", 0.5101, 0.2205, 0.5667], ["O", 0.6028, 0.5424, 0.5652], ["O", 0.0216, 0.6141, 0.5456], ["O", 0.4875, 0.2003, 0.6125], ["O", 0.8432, 0.8512, 0.4804], ["Si", 0.7212, 0.5121, 0.4789], ["O", 0.8904, 0.4648, 0.6664], ["O", 0.4495, 0.2473, 0.7783], ["O", 0.3998, 0.2465, 0.5417], ["O", 0.3589, 0.3836, 0.4658], ["O", 0.5977, 0.6354, 0.7678], ["O", 0.4392, 0.3259, 0.8849], ["Ga", 0.1762, 0.0213, 0.7536], ["O", 0.4777, 0.5725, 0.8288], ["Si", 0.3359, 0.1303, 0.6961], ["O", 0.07, 0.2704, 0.8108], ["Si", 0.6161, 0.6548, 0.9296], ["O", 0.0444, 0.6914, 0.7578], ["O", 0.1191, 0.4378, 0.879], ["O", 0.3344, 0.8376, 0.8582], ["O", 0.2564, 0.6569, 0.7245], ["O", 0.6254, 0.2497, 0.8272], ["O", 0.1862, 0.6075, 0.6252], ["O", 0.0426, 0.4466, 0.483], ["O", 0.8959, 0.0486, 0.6722], ["Si", 0.1825, 0.8321, 0.5125], ["Ga", 0.0599, 0.4693, 0.5352], ["O", 0.0594, 0.0749, 0.7271], ["Si", 0.9005, 0.9992, 0.8672], ["O", 0.9104, 0.904, 0.9836], ["O", 0.3081, 0.8465, 0.6098], ["O", 0.2226, 0.963, 0.5095], ["O", 0.6931, 0.7206, 0.8972], ["O", 0.8406, 0.8789, 0.8502], ["Si", 0.5313, 0.5019, 0.6702], ["Ga", 0.869, 0.6124, 0.6733], ["Si", 0.8418, 0.0898, 0.559], ["O", 0.053, 0.321, 0.6865], ["O", 0.174, 0.0981, 0.4323], ["Ga", 0.4167, 0.7245, 0.8298], ["O", 0.7475, 0.6507, 0.4811], ["O", 0.3419, 0.1285, 0.9337], ["O", 0.511, 0.7324, 0.9461], ["O", 0.6666, 0.2295, 0.7517], ["O", 0.2513, 0.3869, 0.9385], ["Ga", 0.4723, 0.9438, 0.8631], ["Ga", 0.3724, 0.2856, 0.9331], ["O", 0.5681, 0.5364, 0.911], ["O", 0.6345, 0.8552, 0.5297], ["O", 0.9861, 0.0427, 0.8348], ["O", 0.16, 0.8111, 0.6683], ["O", 0.9624, 0.9392, 0.905], ["Si", 0.9346, 0.0225, 0.7168], ["O", 0.1979, 0.0002, 0.879], ["O", 0.4586, 0.7053, 0.5751], ["Si", 0.3166, 0.5353, 0.7213], ["Ga", 0.1792, 0.0935, 0.9244], ["Ga", 0.0112, 0.3188, 0.8993], ["Si", 0.9887, 0.7348, 0.5616], ["O", 0.5984, 0.8766, 0.6215], ["O", 0.8438, 0.2804, 0.7082], ["O", 0.1691, 0.7617, 0.4729], ["O", 0.4422, 0.915, 0.5523], ["O", 0.8124, 0.0944, 0.8813], ["O", 0.5443, 0.3725, 0.6565], ["O", 0.761, 0.0481, 0.5957], ["Ga", 0.687, 0.8278, 0.8612], ["O", 0.6044, 0.3178, 0.5588], ["O", 0.0123, 0.0316, 0.4749], ["O", 0.5878, 0.4206, 0.7829], ["O", 0.9128, 0.3428, 0.8595], ["Si", 0.9228, 0.3379, 0.6757], ["O", 0.2743, 0.7673, 0.5398], ["Ga", 0.9381, 0.943, 0.5101], ["Si", 0.2182, 0.4874, 0.9082], ["O", 0.4164, 0.3333, 0.9818], ["O", 0.639, 0.9762, 0.8681], ["O", 0.3395, 0.7617, 0.786], ["Si", 0.5144, 0.5335, 0.7832], ["Si", 0.9814, 0.977, 0.9504], ["O", 0.3971, 0.5176, 0.76], ["O", 0.1196, 0.9677, 0.9553], ["O", 0.1104, 0.8283, 0.8331], ["Ga", 0.0588, 0.7919, 0.7143], ["O", 0.3762, 0.9351, 0.9812], ["O", 0.5523, 0.6005, 0.636], ["Ga", 0.5266, 0.2043, 0.8629], ["Si", 0.437, 0.0321, 0.9519], ["O", 0.4054, 0.848, 0.6936], ["O", 0.66, 0.2484, 0.4765], ["O", 0.9593, 0.023, 0.5558], ["O", 0.1829, 0.8624, 0.7477], ["O", 0.2509, 0.235, 0.7017], ["O", 0.9753, 0.4769, 0.8017], ["Ga", 0.3329, 0.7905, 0.7331], ["O", 0.7522, 0.4545, 0.5203], ["O", 0.7145, 0.9915, 0.9417], ["O", 0.4049, 0.5283, 0.6849], ["Ga", 0.6563, 0.7628, 0.6496], ["O", 0.1131, 0.1978, 0.8897], ["O", 0.8558, 0.2912, 0.7845], ["O", 0.7818, 0.0528, 0.5178], ["Ga", 0.6496, 0.119, 0.5016], ["O", 0.9979, 0.3896, 0.5763], ["O", 0.7853, 0.6895, 0.6398], ["O", 0.4382, 0.0841, 0.8391], ["O", 0.2166, 0.0857, 0.8021], ["O", 0.9817, 0.3416, 0.95], ["Ga", 0.9575, 0.7701, 0.8437], ["O", 0.4714, 0.9582, 0.9155], ["O", 0.1645, 0.1696, 0.9764], ["O", 0.2135, 0.4371, 0.549], ["Ga", 0.6088, 0.9514, 0.5763], ["Si", 0.9518, 0.3372, 0.814], ["O", 0.0513, 0.8301, 0.5312], ["O", 0.5246, 0.108, 0.9776], ["Si", 0.5425, 0.2338, 0.6548], ["Si", 0.6806, 0.4308, 0.5599], ["O", 0.6056, 0.1661, 0.9059], ["O", 0.4184, 0.8669, 0.4562], ["O", 0.1695, 0.7872, 0.9065], ["Ga", 0.4977, 0.8992, 0.5024], ["O", 0.2036, 0.2339, 0.4934], ["Si", 0.6692, 0.6388, 0.7266], ["O", 0.399, 0.4916, 0.5936], ["O", 0.2182, 0.4438, 0.7149], ["Si", 0.0827, 0.6889, 0.9199], ["Ga", 0.2998, 0.3384, 0.5178], ["O", 0.5413, 0.8156, 0.8373], ["Si", 0.3688, 0.8088, 0.5714], ["O", 0.8662, 0.6835, 0.8148]]}, "definitions": "The barrier for holes is the channel's valence edge less the insulator's, and that for electrons is the insulator's conduction edge less the channel's. By our own rule, the glass's valence edge passes over one filled level for every 20 anions, which in oxides usually puts it 0.2 to 0.7 eV under the highest, and with nitrogen can put it further. Its conduction edge passes over up to as many empty levels that are spread over fewer than ten atoms.", "run_times": ["r²SCAN and HSE06 on the channel's crystal in our DFT code (8 atoms): 279 s on 16 vCPUs (AMD EPYC).", "melt, quench and vibrations of the glass with PET-MAD, 6 runs (121 atoms): 2,472 to 2,570 s each on 4 vCPUs (AMD EPYC).", "r²SCAN relaxation of the glass in our DFT code, 6 runs (121 atoms): 271 to 536 s each on 16 vCPUs (AMD EPYC, Intel Xeon).", "levels of the glass in our DFT code, once with HSE06 and twice with dielectric-dependent PBE0, 6 runs (121 atoms): 306 to 722 s each on 16 vCPUs (AMD EPYC).", "melt and quench of the insulator on the channel with PET-MAD, 10 runs (265 atoms): 557 to 1,673 s each on 16 vCPUs (AMD EPYC, Intel Xeon).", "r²SCAN relaxation of the stack in our DFT code, 10 runs (265 atoms): 270 to 821 s each on 16 vCPUs (AMD EPYC, Intel Xeon)."]}